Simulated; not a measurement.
{"formula": "La2OSeF2", "space_group": "R-3m", "property": "lattice thermal conductivity", "of": {"temperature_K": 300}, "method": {"name": "the phonons' Boltzmann equation with three-phonon, four-phonon and isotope scattering, and wave-like tunnelling between branches, on forces from r²SCAN", "program": "The DFT code, phono3py 4.13 and FourPhonon 1.3, with our own scripts for the force constants", "known_error": "In our test of r²SCAN near 300 K on 44 crystals that are bonded in three dimensions, it lay typically 13% above single crystals' measured values and 50% above polycrystals', and one in ten was off by a factor of 2."}, "notes": ["The crystal is taken as perfectly ordered, and any mixing of its elements on one kind of site, as in a solid solution, would usually lower the conductivity, and greatly if their masses differ widely.", "The conductivity is a mean over directions, for the perfect lattice as it is at 0 K, whether or not that survives to this temperature.", "The force constants were fitted to the forces in 90 randomly displaced supercells, with Born charges found by perturbation theory with r²SCAN.", "The strongest bonds set the cubic forces' share, which says little of a loosely held atom.", "The carriers' medians are weighted by the heat that each mode carries, and that of the free path needn't be the product of the other two. These medians follow whichever modes still carry the heat, so more scattering can raise them.", "Branches are counted from the lowest at each wavevector.", "The phonons' mesh has 675 wavevectors, and a listed mode's share of the heat is that of all its equivalent wavevectors together. The modes nearest Γ also stand for the longer waves that the mesh misses, so their shares, and those of the lowest frequencies, depend on the mesh.", "Tunnelling between branches is in the conductivity, and is left out of the shares of the heat and of the medians.", "The grains' walls are taken to scatter every phonon. The values by axis within one grain have the bulk crystal's tunnelling.", "An element's sites are numbered in the order in which the structure lists them.", "Wavevectors q are in the reciprocal axes of the conventional cell.", "The remaining notes are on the crystal's structure and ground state.", "The gap in r²SCAN is typically 20 to 30% too narrow, by our tests."], "caution": "The crystal's structure or ground state is in some doubt; see the notes after the results.", "structure": {"cell": {"a": 4.154, "c": 44.643}, "sites": [["La", "6c", 0, 0, 0.1332], ["La", "6c", 0, 0, 0.2934], ["O", "6c", 0, 0, 0.1862], ["Se", "6c", 0, 0, 0.4207], ["F", "6c", 0, 0, 0.0358], ["F", "6c", 0, 0, 0.348]], "relaxed_in": "r²SCAN", "starting_structure": "a calculated one from the Open Quantum Materials Database"}, "values": {"conductivity_W_per_m_K": 3.4, "conductivity_by_axis_W_per_m_K": {"a": 4.0, "b": 4.0, "c": 2.3}, "isotopically_pure_conductivity_W_per_m_K": 3.5, "conductivity_in_100_nm_grains_W_per_m_K": 2.7, "conductivity_by_axis_within_one_100_nm_grain_W_per_m_K": {"a": 3.2, "b": 3.2, "c": 1.6}, "frequency_below_which_heat_is_carried_in_100_nm_grains_cm-1": {"50%": 73, "90%": 152}, "percent_of_heat_by_the_lowest_three_branches_in_100_nm_grains": 45, "lattice_thermal_diffusivity_mm2_per_s": 1.7, "isochoric_heat_capacity_MJ_per_m3_K": 2.02, "heat_carriers": {"median_free_path_nm": 17, "median_speed_km_per_s": 2.4, "median_lifetime_ps": 7.4, "percent_of_heat_capacity_that_carries_half_the_heat": 2.0}, "frequency_below_which_heat_is_carried_cm-1": {"50%": 64, "90%": 133}, "percent_of_heat_by_frequency_cm-1": {"0 to 20": 6, "20 to 40": 23, "40 to 60": 18, "60 to 80": 18, "80 to 100": 14, "100 to 120": 9, "120 to 140": 4, "140 to 160": 2, "160 to 180": 1, "180 to 200": 1, "over 200": 5}, "percent_of_heat_by_branch": {"1": 17, "2": 19, "3": 16, "4": 8, "5": 8, "6": 5, "7 to 36": 26}, "modes_that_carry_the_most_heat": [{"branch": 3, "at": "q = (1/15, 0, 0)", "equivalent_wavevectors": 6, "frequency_cm-1": 32, "speed_km_per_s": 5.0, "lifetime_ps": 25, "percent_of_heat": 5.0}, {"branch": 3, "at": "q = (0, 0, 1)", "equivalent_wavevectors": 2, "frequency_cm-1": 38, "speed_km_per_s": 5.0, "lifetime_ps": 33, "percent_of_heat": 3.4}, {"branch": 1, "at": "q = (1/15, 0, 0)", "equivalent_wavevectors": 6, "frequency_cm-1": 17, "speed_km_per_s": 2.7, "lifetime_ps": 40, "percent_of_heat": 2.4}, {"branch": 2, "at": "q = (0, 1/15, 1)", "equivalent_wavevectors": 6, "frequency_cm-1": 28, "speed_km_per_s": 2.8, "lifetime_ps": 35, "percent_of_heat": 2.4}, {"branch": 2, "at": "q = (1/15, 0, 1)", "equivalent_wavevectors": 6, "frequency_cm-1": 28, "speed_km_per_s": 2.7, "lifetime_ps": 32, "percent_of_heat": 2.1}, {"branch": 2, "at": "q = (1/15, 0, 0)", "equivalent_wavevectors": 6, "frequency_cm-1": 17, "speed_km_per_s": 2.7, "lifetime_ps": 31, "percent_of_heat": 1.9}, {"branch": 2, "at": "q = (1/15, 1/15, 1)", "equivalent_wavevectors": 12, "frequency_cm-1": 37, "speed_km_per_s": 2.5, "lifetime_ps": 21, "percent_of_heat": 1.7}, {"branch": 1, "at": "q = (1/15, 0, 1)", "equivalent_wavevectors": 6, "frequency_cm-1": 24, "speed_km_per_s": 2.4, "lifetime_ps": 34, "percent_of_heat": 1.7}], "heat_capacity_weighted_anharmonic_linewidth_percent_of_frequency": 2.7, "cubic_forces_at_classical_thermal_displacements_percent_of_harmonic": 15, "four_phonon_percent_of_heat_carrying_phonons_scattering": 7, "tunnelling_percent_of_conductivity": 8}, "ground_state": {"method": "r²SCAN", "program": "dft", "energy_above_hull_meV_per_atom": 16, "magnetic_order": "none"}, "notes_on_the_results": {"notes": ["The conductivity would be 8% higher without four-phonon scattering, and unchanged in the relaxation-time approximation.", "Our own correction for the longest sound waves, which phono3py's mesh samples poorly, gives 10% of the conductivity.", "Tunnelling isn't calculated again for the mean values without four-phonon scattering, with one isotope of each element and in grains, but is held at 0.28 W/(m K).", "By the fitted force constants, the lowest optical mode at Γ is 55 cm⁻¹, moving the atoms mostly perpendicular to c, with 85% of its kinetic energy on La (45% on La1 and 40% on La2) and 11% on F; and the lowest mode of the waves that double the cell, at q = (0, 0, 3/2), is 28 cm⁻¹, moving the atoms mostly perpendicular to c, with 71% of its kinetic energy on La (61% on La1 and 10% on La2) and 21% on Se. Under 40 cm⁻¹ the fit can be off by tens of cm⁻¹, and can hide a weak instability.", "A separate calculation of its harmonic spectrum, by frozen waves, found no imaginary mode at its own wavevectors.", "The remaining notes are on the crystal's structure and ground state.", "The crystal lies 16 meV per atom above another structure of this formula, one from OQMD in space group P6_3/m."]}, "run_times": {"this_property": ["Drawing of randomly displaced supercells: 1 s on 4 vCPUs (AMD EPYC).", "r²SCAN single point, 76 runs: from 11 s (36 atoms, 4 k-points) to 38 s (60 atoms, 3 k-points) on 4 vCPUs (AMD EPYC), summing to 32 min.", "r²SCAN single point, 18 runs: from 10 s (60 atoms, 4 k-points) to 26 s (60 atoms, 10 k-points) on 16 vCPUs (AMD EPYC), summing to 4.3 min.", "r²SCAN DFPT permittivity and Born charges with their ground state (12 atoms, 49 k-points, further k-points of its own for the field's response): 17 s on 16 vCPUs (AMD EPYC).", "phono3py and FourPhonon, phonon Boltzmann transport with three-phonon scattering and randomly sampled four-phonon processes, after a fit of force constants to given forces (12 atoms, 675 three-phonon q-points): 3.6 min on 16 vCPUs (AMD EPYC).", "Together these used 4.3 vCPU-hours."]}}